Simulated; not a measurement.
{"formula": "Na2ZrGeSe4", "space_group": "P2/m", "property": "electric field gradients and quadrupole couplings", "method": {"name": "r²SCAN", "program": "dft", "known_error": "In our tests on 74 crystals, 83 quadrupole couplings of various elements lay typically 10% from the measured ones, and within 25% four times in five, though small ones can be far off."}, "notes": ["The gradients are for atoms at rest. Vzz is the tensor's principal value of largest size. A coupling is the size of eQVzz/h, for the isotope's tabulated quadrupole moment Q (Stone, IAEA, INDC(NDS)-0833, 2021). A site's number counts its element's sites in the structure's order."], "caution": "The crystal's structure or ground state is in some doubt; see the notes after the results.", "structure": {"cell": {"a": 6.979, "b": 3.965, "c": 7.163, "beta": 107.91}, "sites": [["Na", "1a", 0, 0, 0], ["Na", "1e", 0.5, 0.5, 0], ["Zr", "1f", 0, 0.5, 0.5], ["Ge", "1g", 0.5, 0, 0.5], ["Se", "2m", 0.2338, 0, 0.7191], ["Se", "2n", 0.2487, 0.5, 0.2797]], "relaxed_in": "r²SCAN", "starting_structure": "a calculated one from the Alexandria database"}, "values": {"sites": {"Na1": {"Vzz_1e21_V_per_m2": -0.27, "asymmetry": 0.37, "Vzz_axis": "at 65° to its shortest bond (to Se)", "isotope": "23Na", "quadrupole_coupling_size_MHz": 0.683, "highest_NQR_line_MHz": 0.349}, "Na2": {"Vzz_1e21_V_per_m2": -0.22, "asymmetry": 0.79, "Vzz_axis": "at 70° to its shortest bond (to Se)", "isotope": "23Na", "quadrupole_coupling_size_MHz": 0.554, "highest_NQR_line_MHz": 0.305}, "Zr": {"Vzz_1e21_V_per_m2": -6.02, "asymmetry": 0.1, "isotope": "91Zr", "quadrupole_coupling_size_MHz": 25.6, "highest_NQR_line_MHz": 7.67}, "Ge": {"Vzz_1e21_V_per_m2": 1.79, "asymmetry": 0.01, "isotope": "73Ge", "quadrupole_coupling_size_MHz": 8.49, "highest_NQR_line_MHz": 1.41}, "Se1": {"Vzz_1e21_V_per_m2": 4.08, "asymmetry": 0.57}, "Se2": {"Vzz_1e21_V_per_m2": -7.97, "asymmetry": 0.1}}}, "ground_state": {"method": "r²SCAN", "program": "dft", "energy_above_hull_meV_per_atom": 35, "magnetic_order": "none"}, "notes_on_the_results": {"notes": ["The remaining notes are on the crystal's structure and ground state.", "In r²SCAN, a gap as narrow as this crystal's is often half the real one, or less."]}, "run_times": {"this_property": ["r²SCAN single point with electric field gradients (8 atoms, 240 k-points): 27 s on 4 vCPUs (Intel Xeon)."]}}